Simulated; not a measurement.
{"formula": "NbIr5Al4", "space_group": "P4/mmm", "property": "orbital make-up of the electronic states", "method": {"name": "r²SCAN, with Löwdin's projections of the states", "program": "our DFT code", "known_error": "In our tests on 61 crystals, our DFT code and VASP agreed within 0.05 eV on a centre and 1 point on a share nine times in ten, but another choice of orbitals often changes a share by 10 to 60% of itself, and typically moves a centre by 0.1 eV, or by 0.3 for an early metal's d and 0.7 for a metal's p."}, "notes": ["Our DFT code projects the states on free atoms' orbitals, made orthogonal by Löwdin's method, and our own script averages over energy, so counts and shares are approximate.", "A shell's centre is the mean energy of the middle 80% of its filled states, over all its element's atoms, and its marks are the means around their 10% and 90% points. Its count includes its share of the bonds, so a formally empty shell has one too.", "Energies are from the Fermi level, and states are counted down to −12 eV, or −17 for Nb 4d and Al 3p. A shell may have gaps between its marks, so its centre is a mean and needn't be a level. Weight in a distant band can pull a mark far out, and the centre too.", "Densities of states are of both spins, and are converged to about 5%, except beside narrow peaks and in dips. Those at the Fermi level are averaged over about 0.1 eV, so beside a steep edge they take in its tail.", "The rest of the states lies in shells that aren't named, such as most elements' outer s, or in no orbital, as between the atoms. Most metals' empty p shells aren't projected on, so their neighbours' counts and shares take in part of that weight.", "These states are calculated without spin–orbit coupling, which would split Ir 5d."], "values": {"filled_shells": {"Nb 4d": {"electrons_per_atom": 4.1, "centre_eV": -2.69, "lower_mark_eV": -5.3, "upper_mark_eV": -0.5}, "Ir 5d": {"electrons_per_atom": 8.1, "centre_eV": -3.65, "lower_mark_eV": -6.3, "upper_mark_eV": -1.6}, "Al 3p": {"electrons_per_atom": 2.2, "centre_eV": -5.24, "lower_mark_eV": -9.0, "upper_mark_eV": -1.7}}, "states_at_the_fermi_level_per_eV_per_atom": 0.18, "mean_states_per_eV_per_atom_in_ranges_from_the_fermi_level": {"−1.5 to 0 eV": 0.37, "−0.3 to 0 eV": 0.21, "0 to 0.3 eV": 0.17, "0 to 1.5 eV": 0.38}, "shares_at_the_fermi_level_percent": {"Ir 5d": 43, "Nb 4d": 34, "Al 3p": 12, "the rest": 11}, "states_at_the_fermi_level_per_eV_per_atom_of_its_element": {"Nb 4d": 0.61, "Ir 5d": 0.16, "Al 3p": 0.055}}, "structure": {"cell": {"a": 2.94, "c": 16.068}, "sites": [["Nb", "1a", 0, 0, 0], ["Ir", "1d", 0.5, 0.5, 0.5], ["Ir", "2h", 0.5, 0.5, 0.1199], ["Ir", "2h", 0.5, 0.5, 0.3116], ["Al", "2g", 0, 0, 0.2128], ["Al", "2g", 0, 0, 0.4047]], "relaxed_in": "r²SCAN", "starting_structure": "a calculated one from the Alexandria database"}, "ground_state": {"method": "r²SCAN", "program": "our DFT code", "energy_above_hull_meV_per_atom": 0, "magnetic_order": "none"}, "notes_on_the_results": {"notes": ["Within 1.5 eV of the Fermi level the density of states, per eV and atom and averaged over about 0.1 eV, is highest (0.70) at +1.30 eV. Within 1.5 eV of the Fermi level it is lowest (0.15) at +0.35 eV."]}, "run_times": {"this_property": ["Our DFT code, r²SCAN single point with density of states (10 atoms, 432 k-points, 1,936-point k-mesh for the density of states): 14 s on 16 vCPUs (AMD EPYC)."]}}